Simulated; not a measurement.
{"formula": "Ti2MoCo", "space_group": "P4/mmm", "property": "magnetocrystalline anisotropy and orbital moments", "method": {"name": "r²SCAN with spin–orbit coupling, in the projected form, by second variation, summed by tetrahedra", "program": "dft", "known_error": "On 20 ferromagnetic metals in our tests, given their measured structures and orders, it had the measured easy direction for 16 and the anisotropy constant within a factor of two for 10, but another order can reverse its sign. r²SCAN has no unique form for spins that can tilt. On 60 random magnets with small cells, in the DFT code but with smearing, older PAW data and coarser k-meshes, the spin–orbit part in its multicollinear form, which we trust less, differed from the projected form's by a median of 21%, and had the other sign for 6. In the projected form, second variation came within 10% of self-consistent runs for 56 of the 58 of those that had both."}, "notes": ["The anisotropy is for 0 K, and includes the dipolar energy. We haven't tested the orbital moments against measurements.", "The remaining notes are on the crystal's structure and ground state.", "r²SCAN puts the magnetic metals Cr, Fe and Co too low in energy beside many of their compounds, so one that has been made can seem unstable, most of all where that element is among its competing phases.", "r²SCAN can give a metal moments that are too large, or that the real one lacks, and can choose the wrong order."], "caution": "The crystal's structure or ground state is in some doubt; see the notes after the results.", "structure": {"cell": {"a": 3.077, "c": 6.135}, "sites": [["Ti", "2g", 0, 0, 0.2578], ["Mo", "1c", 0.5, 0.5, 0], ["Co", "1d", 0.5, 0.5, 0.5]], "relaxed_in": "r²SCAN", "starting_structure": "a calculated one from the Open Quantum Materials Database"}, "values": {"anisotropy_constant_MJ_per_m3": -0.14, "anisotropy_energy_meV_per_magnetic_atom": -0.05, "easy_plane_at_right_angles_to": "c", "direction_is_clear_of_the_k_point_error": true, "orbital_moments_μB": {"spins along c": {"Ti": -0.008, "Mo": 0.002, "Co": 0.05}, "spins along a": {"Ti": -0.011, "Mo": 0.0, "Co": 0.048}}}, "ground_state": {"method": "r²SCAN", "program": "dft", "energy_above_hull_meV_per_atom": 46, "magnetic_order": "antiferromagnetic", "kind_of_order_is_decided_in_this_method": false}, "notes_on_the_results": {"notes": ["In the calculated order, spins are parallel out to 4.35 Å, and opposed in half of the Co–Co pairs at 6.13 Å and in none at 6.15 Å. The real crystal's pattern can be another.", "Spin–orbit coupling is added to the collinear state by second variation. In r²SCAN the spin moments within atomic spheres are Ti ±0.25 and ±0.22; Mo ±0.10 and 0.00; Co ±1.27 μB.", "The spins lie in the plane at right angles to c. Along c they cost 0.050 meV per magnetic atom more, so K = −0.138 MJ/m³, to within about 0.016 from the k-points and how they are summed.", "In meV per magnetic atom, the energy along a less that along c is made of −0.0343 from spin–orbit coupling in second variation with smearing, −0.0101 from removing the smearing and −0.0057 from the dipolar fields between the atoms (without a sample's shape). Half the change in each element's spin–orbit energy is Ti +0.0091, Mo −0.0061, Co −0.0402. That splits what two elements cause together equally between them, and would add up to the first part if second order were exact.", "Orbital moments are means over a site's atoms, projected on orthogonalised (Löwdin) atomic orbitals, in second variation, and positive where parallel to the atom's spin.", "The dipolar part is summed over the spin density of the run without spin–orbit coupling. It leaves out each atom's field on itself, taking an atom to be all the points that lie nearest to it. With touching spheres as the atoms, it would be −0.005 meV per magnetic atom, in place of −0.006.", "In its projected form, r²SCAN sees the spin density only along the direction that is being tested, so a tilt of the spins away from that direction has no exchange field.", "The finest k-mesh has 1,296 points. The directions' energies are summed on it by tetrahedra, which have no smearing but converge more slowly with the k-mesh. The density, the spin and orbital moments and the elements' shares have a Gaussian smearing of 0.1 eV. The PAW data and the cutoff, of 561 eV, are the defaults of the DFT code.", "The remaining notes are on the crystal's structure and ground state.", "The magnetic order is undecided, since the lowest states are too close to rank with confidence."]}, "run_times": {"this_property": ["r²SCAN single point (16 atoms, 162 k-points, spin-polarised): 53 s on 4 vCPUs (Intel Xeon).", "NumPy and SciPy, dipolar sum over the spin density: 16 s on 4 vCPUs (Intel Xeon).", "r²SCAN single point with force-theorem magnetic anisotropy, continued from the converged state, 2 runs (16 atoms, 162 k-points, spin-polarised): 2.3 min and 7.2 min (1,296-point k-mesh for the non-self-consistent bands) on 4 vCPUs (Intel Xeon).", "Together these used 42 vCPU-minutes."]}}